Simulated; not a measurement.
{"formula": "Zr3RhIrIn3", "space_group": "P-6", "property": "electron–phonon coupling and superconductivity", "method": {"name": "Harmonic phonons and their coupling to the electrons by linear response in PBEsol, with spin–orbit coupling, and then the isotropic Eliashberg equations, with an assumed μ* of 0.13, the conventional value (arXiv:cond-mat/9604124), which we take at the phonons' root mean square energy", "program": "dft", "known_error": "In our tests on 11 heavy superconductors it gave 0.4 to 3.4 times the measured transition temperatures, and typically 0.8 times."}, "notes": ["The mesh of phonons stands for a supercell 13 Å wide. The electrons' smearing of 0.4 eV, with which the phonons were calculated, can hide a weak charge-density wave. For the sums over the Fermi surface, the phonons and their coupling were interpolated onto a much denser mesh.", "A transition temperature of zero means that none was found down to 0.1 K.", "It's in PBEsol since we don't run r²SCAN's linear response with spin–orbit coupling."], "caution": "Some of these results are doubtful; see the notes after them.", "structure": {"cell": {"a": 7.469, "c": 3.33}, "sites": [["Zr", "3j", 0.0911, 0.3353, 0], ["Rh", "1b", 0, 0, 0.5], ["Ir", "1d", "1/3", "2/3", 0.5], ["In", "3k", 0.4332, 0.3304, 0.5]], "relaxed_in": "r²SCAN", "starting_structure": "a calculated one from the Open Quantum Materials Database"}, "values": {"electron_phonon_coupling_lambda": 0.3, "lambda_by_the_element_that_moves": {"Zr": 0.1, "Rh": 0.04, "Ir": 0.05, "In": 0.11}, "three_lowest_branches_share_of_lambda_percent": 22, "most_strongly_coupled_share_of_the_zone_that_gives_half_of_lambda_percent": 39, "superconducting_temperature_K": 0.0, "superconducting_temperature_at_other_mu_star_K": {"0.10": 0, "0.16": 0}, "superconducting_temperature_anisotropic_K": 0.0, "sommerfeld_coefficient_with_phonon_enhancement_mJ_per_K2_per_mol_of_formula_units": 9.7, "states_of_both_spins_at_fermi_level_per_eV_per_atom": 0.4, "plasma_energy_eV": 3.1, "root_mean_square_fermi_speed_1e6_m_per_s": 0.43, "coupling_weighted_logarithmic_mean_phonon_energy_meV": 14, "coupling_weighted_root_mean_square_phonon_energy_meV": 16, "lambda_times_mean_square_phonon_energy_meV2": 77, "phonon_energy_below_which_half_of_lambda_lies_meV": 14, "highest_phonon_energy_meV": 29}, "ground_state": {"method": "r²SCAN", "program": "dft", "energy_above_hull_meV_per_atom": 0, "magnetic_order": "none"}, "notes_on_the_results": {"notes": ["The values aren't for the structure given, but for the one to which it relaxes again in PBEsol without spin–orbit coupling, where its volume is 2.5% smaller.", "With an eighth of the points on the mesh for the Fermi surface, λ comes out 1% higher. The full mesh's density of states is within 3% of the converged one. The phonons' own mesh wasn't refined."]}, "run_times": {"this_property": ["PBEsol single point, 2 runs (8 atoms): 6 s (63 k-points) and 29 s (735 k-points) on 4 vCPUs (Intel Xeon).", "PBEsol relaxation (8 atoms, 275 k-points, 5 steps): 18 s on 4 vCPUs (Intel Xeon).", "PBEsol+SOC DFPT electron–phonon coupling with its ground state, Boltzmann resistivity and Eliashberg equations (8 atoms, 432 k-points, 16-point q-mesh, 5,488-point fine k- and q-mesh): 48 min on 60 vCPUs (Intel Xeon).", "Together these used 48 vCPU-hours."]}}